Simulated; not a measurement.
{"series": "Added O atoms in amorphous In–Ga–Zn oxides with In:Ga = 3:1", "what_changes": "Zn's share of the cations, and the rate of cooling where the members' names differ in it", "about": "These values are gathered from the members' own records, and the series may have further members that aren't given here. A pair of members is compared in the methods that have both. The methods disagree on it if two put it in opposite orders, each by more than any stated margin, and it's otherwise too close to tell if one is within that margin. Signs are counted likewise. A percentage is null where the mean size is within the margin. Agreement between methods doesn't show that they're right.", "quantities": [{"quantity": "the mean over sites of the barrier of the lowest hop found at charge −2 (the spare oxide ion moves on), in eV"}, {"quantity": "the mean over sites of log10 of the rate per second of the lowest hop found at charge −2 (the spare oxide ion moves on), at 400 °C", "methods_and_checks": ["Plane-wave PAW DFT in our DFT code, in periodic amorphous cells of about 72 metal atoms that a learned potential quenched and r²SCAN relaxed. r²SCAN found the structures, and the hybrids are single points there. DD-PBE0 has 1/ε∞ of exact exchange, and HISS is a double range-separated hybrid. Each site is an O that was chosen at random, apart from its cell's others. \"HSE06, relaxed\" is no single point, but has each structure converged again in HSE06. At each charge DFT relaxed starting structures about the site. Where a first round of those gave a form of the wanted sort, with an even number of electrons, a learned potential proposed more. The lowest form of that sort was taken, which needn't be the lowest in the cell. Where hops were searched, it then settled, step by step, into any lower minimum that it reaches with its charge kept, either over less than 0.2 eV or, if that minimum is no hop away, by a way no higher than its lowest hop. The film wasn't annealed about it. At −2 the added O is an oxide ion like the rest, and is taken to be the one that is left over when all O are matched to the perfect film's sites by the least movement. At 0 two O are bonded, as a peroxide. The first starts lay within about 3.5 Å of the chosen O, and were followed wherever they relaxed to. The charge −1, which has one hole within 4.2 Å of the added O, was searched from their forms. A single hole counts as trapped if two atoms have at least 0.45 of its spin in r²SCAN, by Hirshfeld's moments. r²SCAN tends to spread a hole, and to distort the film too little about it. It may find none where a hybrid would, and the hybrids' single points may bind one too weakly. That, or a missed form, would make the correlation energy U too low. So a hole was also relaxed in HSE06 directly, with the metals pushed back from one O near the defect, and the spin set there. It began from r²SCAN's lowest minimum, or from the form with no hole, and r²SCAN's starts may include its result. In \"HSE06, relaxed\", levels and comparisons between sites take the lower of the two forms, unless that hole went over 4.2 Å away. Where it's over 0.1 eV the lower, those comparisons leave out the other methods' values that involve this charge, as a film's means always do. They leave out those values in every method where HSE06's hole didn't stay at the defect, and r²SCAN's lies over 0.2 eV above one that spread or went elsewhere. A hop moves the defect by over 1.5 Å, or changes which anions are bonded to each other. It keeps its charge all the way, and in r²SCAN has a barrier back of at least 0.15 eV. Ways on which the charge leaves for a band weren't aimed at, and don't count. An oxide ion often moves by pushing on the next, so any O within 3 Å of it may make that move. But where the spare's own place moves no more than 1.5 Å, it's called a rearrangement, and isn't ranked among the ion's hops. A peroxide's paths were searched without spin, so a lower one on which its two holes part would be missed. A hop's barrier is r²SCAN's highest saddle over the start, with no zero-point energy or correction for images. Where it has several, those within 0.1 eV of that one were tested too, and some lower ones, as where its prefactor is large. So was every saddle at which a peroxide's bond is over 1.6 Å long, or shared with a third O, as the hybrids raise those. Its rate adds the waiting time over any of them that lengthens the wait by a quarter or more in some method. An untested one may still be the slowest. A rate is along that one way, and counts no time in any minimum but the start. A hop's end may fall further. A single hop may be undone, so these aren't the activation energies of diffusion. A hop is a site's lowest of its sort in r²SCAN, even where the defect would sooner ionise. A site has no value where none of that sort was converged, and may have none where its search suggests a lower one, so those that have one needn't be typical. Nor has it one in a method in which the hop is shallow, with a filled level at its start or a counted saddle over the conduction edge or within 0.3 eV of it. Of a site's hops that end with the same sort of bonds among anions, only the lowest counts, and none does where a lower way was left unjoined. Rates are from harmonic transition-state theory with quantum modes and no thermal expansion, times Skodje and Truhlar's tunnelling factor for a parabolic barrier. A prefactor is one saddle's rate divided by exp(−barrier/kT), so it includes the zero-point energy, which the barrier leaves out. Every method's rate has r²SCAN's prefactor, in which any other mode within 15 cm⁻¹ of zero counts as 15. Two sites that lead to one form and hop count once. The methods share their sites, so they can agree on a difference that is only the sites' scatter. At 14 sites of seven such defects in two compositions, r²SCAN's search was repeated with about twice the starts and paths. Two, of F and Cl in an O's place, found lower starts and hadn't ended. Of the others' 14 lowest barriers, eight stayed within 0.05 eV, and six fell, by 3 to 23%, so a lower hop is often missed. Converged again in cells four times as large, in r²SCAN at the lower cutoff, 13 barriers moved by 0.06 eV (root mean square; 4% of their mean), and one of them by about 20%. Another, which moves 26 atoms, didn't converge there. At the same structures, 94 r²SCAN barriers, none of them O₂'s, differed in VASP by 0.05 eV (root mean square; 4% of their mean), and the oxide ion's by 9%. Against the RPA at the same structures, 131 barriers of F, Cl, N₂ and the oxide ion differed by 8% in r²SCAN, 4% in HSE06, 5% in DD-PBE0 and 14% in HISS (root mean squares, over their mean of 1.3 eV). But 31 of a peroxide were on average 5% under the RPA's in r²SCAN, and 28% over it in HSE06, 33% in DD-PBE0 and 55% in HISS. These defects' prefactors weren't tested, and nor was the harmonic approximation. We know of no measured barrier or rate that is surely this defect's, so these values are unchecked."], "members": [{"member": "In:Ga:Zn = 3:1:0, cooled at 10 K/ps", "note": "Over 12 of 16 sites, with a standard error of about 0.79. At 6 of them, in some method and with electrons at the conduction edge, the defect may sooner change its charge.", "r²SCAN": 7.2, "HSE06": 6.8, "DD-PBE0": 6.7, "HSE06, relaxed": 6.8}, {"member": "In:Ga:Zn = 3:1:1, cooled at 10 K/ps", "note": "Over 15 of 16 sites, with a standard error of about 0.70. At 10 of them, in some method and with electrons at the conduction edge, the defect may sooner change its charge.", "r²SCAN": 6.4, "HSE06": 6.2, "DD-PBE0": 6.2, "HSE06, relaxed": 6.2}, {"member": "In:Ga:Zn = 3:1:2, cooled at 10 K/ps", "note": "Over 10 of 14 sites, with a standard error of about 0.89. Those that have it needn't be typical. At 3 of them, in some method and with electrons at the conduction edge, the defect may sooner change its charge. At 1 of the 14 sites the hop is too fast for the theory in some method, and the mean takes its formula's rate all the same, up to kT/h.", "r²SCAN": 8.0, "HSE06": 7.9, "DD-PBE0": 7.9, "HSE06, relaxed": 7.9}], "agreement": {"margin": 1.25, "all methods": {"on_each_member's_sign": {"agree": 3, "disagree": 0}, "on_each_pair's_order": {"agree": 1, "disagree": 0, "too_close_to_tell": 2}}, "HSE06 against r²SCAN": {"on_each_member's_sign": {"agree": 3, "disagree": 0}, "on_each_pair's_order": {"agree": 1, "disagree": 0, "too_close_to_tell": 2}, "mean_difference": -0.233, "mean_absolute_difference_as_percent_of_the_mean_size": 3.2, "mean_absolute_difference_in_changes_between_members_as_percent_of_their_mean_size": null}, "DD-PBE0 against r²SCAN": {"on_each_member's_sign": {"agree": 3, "disagree": 0}, "on_each_pair's_order": {"agree": 1, "disagree": 0, "too_close_to_tell": 2}, "mean_difference": -0.267, "mean_absolute_difference_as_percent_of_the_mean_size": 3.7, "mean_absolute_difference_in_changes_between_members_as_percent_of_their_mean_size": null}, "HSE06, relaxed against r²SCAN": {"on_each_member's_sign": {"agree": 3, "disagree": 0}, "on_each_pair's_order": {"agree": 1, "disagree": 0, "too_close_to_tell": 2}, "mean_difference": -0.233, "mean_absolute_difference_as_percent_of_the_mean_size": 3.2, "mean_absolute_difference_in_changes_between_members_as_percent_of_their_mean_size": null}}}, {"quantity": "the mean over sites of the barrier of the lowest hop found at charge 0 (the O–O bond passes to another pair of O), in eV"}, {"quantity": "the mean over sites of log10 of the rate per second of the lowest hop found at charge 0 (the O–O bond passes to another pair of O), at 400 °C", "methods_and_checks": ["Plane-wave PAW DFT in our DFT code, in periodic amorphous cells of about 72 metal atoms that a learned potential quenched and r²SCAN relaxed. r²SCAN found the structures, and the hybrids are single points there. DD-PBE0 has 1/ε∞ of exact exchange, and HISS is a double range-separated hybrid. Each site is an O that was chosen at random, apart from its cell's others. \"HSE06, relaxed\" is no single point, but has each structure converged again in HSE06. At each charge DFT relaxed starting structures about the site. Where a first round of those gave a form of the wanted sort, with an even number of electrons, a learned potential proposed more. The lowest form of that sort was taken, which needn't be the lowest in the cell. Where hops were searched, it then settled, step by step, into any lower minimum that it reaches with its charge kept, either over less than 0.2 eV or, if that minimum is no hop away, by a way no higher than its lowest hop. The film wasn't annealed about it. At −2 the added O is an oxide ion like the rest, and is taken to be the one that is left over when all O are matched to the perfect film's sites by the least movement. At 0 two O are bonded, as a peroxide. The first starts lay within about 3.5 Å of the chosen O, and were followed wherever they relaxed to. The charge −1, which has one hole within 4.2 Å of the added O, was searched from their forms. A single hole counts as trapped if two atoms have at least 0.45 of its spin in r²SCAN, by Hirshfeld's moments. r²SCAN tends to spread a hole, and to distort the film too little about it. It may find none where a hybrid would, and the hybrids' single points may bind one too weakly. That, or a missed form, would make the correlation energy U too low. So a hole was also relaxed in HSE06 directly, with the metals pushed back from one O near the defect, and the spin set there. It began from r²SCAN's lowest minimum, or from the form with no hole, and r²SCAN's starts may include its result. In \"HSE06, relaxed\", levels and comparisons between sites take the lower of the two forms, unless that hole went over 4.2 Å away. Where it's over 0.1 eV the lower, those comparisons leave out the other methods' values that involve this charge, as a film's means always do. They leave out those values in every method where HSE06's hole didn't stay at the defect, and r²SCAN's lies over 0.2 eV above one that spread or went elsewhere. A hop moves the defect by over 1.5 Å, or changes which anions are bonded to each other. It keeps its charge all the way, and in r²SCAN has a barrier back of at least 0.15 eV. Ways on which the charge leaves for a band weren't aimed at, and don't count. An oxide ion often moves by pushing on the next, so any O within 3 Å of it may make that move. But where the spare's own place moves no more than 1.5 Å, it's called a rearrangement, and isn't ranked among the ion's hops. A peroxide's paths were searched without spin, so a lower one on which its two holes part would be missed. A hop's barrier is r²SCAN's highest saddle over the start, with no zero-point energy or correction for images. Where it has several, those within 0.1 eV of that one were tested too, and some lower ones, as where its prefactor is large. So was every saddle at which a peroxide's bond is over 1.6 Å long, or shared with a third O, as the hybrids raise those. Its rate adds the waiting time over any of them that lengthens the wait by a quarter or more in some method. An untested one may still be the slowest. A rate is along that one way, and counts no time in any minimum but the start. A hop's end may fall further. A single hop may be undone, so these aren't the activation energies of diffusion. A hop is a site's lowest of its sort in r²SCAN, even where the defect would sooner ionise. A site has no value where none of that sort was converged, and may have none where its search suggests a lower one, so those that have one needn't be typical. Nor has it one in a method in which the hop is shallow, with a filled level at its start or a counted saddle over the conduction edge or within 0.3 eV of it. Of a site's hops that end with the same sort of bonds among anions, only the lowest counts, and none does where a lower way was left unjoined. Rates are from harmonic transition-state theory with quantum modes and no thermal expansion, times Skodje and Truhlar's tunnelling factor for a parabolic barrier. A prefactor is one saddle's rate divided by exp(−barrier/kT), so it includes the zero-point energy, which the barrier leaves out. Every method's rate has r²SCAN's prefactor, in which any other mode within 15 cm⁻¹ of zero counts as 15. Two sites that lead to one form and hop count once. The methods share their sites, so they can agree on a difference that is only the sites' scatter. At 14 sites of seven such defects in two compositions, r²SCAN's search was repeated with about twice the starts and paths. Two, of F and Cl in an O's place, found lower starts and hadn't ended. Of the others' 14 lowest barriers, eight stayed within 0.05 eV, and six fell, by 3 to 23%, so a lower hop is often missed. Converged again in cells four times as large, in r²SCAN at the lower cutoff, 13 barriers moved by 0.06 eV (root mean square; 4% of their mean), and one of them by about 20%. Another, which moves 26 atoms, didn't converge there. At the same structures, 94 r²SCAN barriers, none of them O₂'s, differed in VASP by 0.05 eV (root mean square; 4% of their mean), and the oxide ion's by 9%. Against the RPA at the same structures, 131 barriers of F, Cl, N₂ and the oxide ion differed by 8% in r²SCAN, 4% in HSE06, 5% in DD-PBE0 and 14% in HISS (root mean squares, over their mean of 1.3 eV). But 31 of a peroxide were on average 5% under the RPA's in r²SCAN, and 28% over it in HSE06, 33% in DD-PBE0 and 55% in HISS. These defects' prefactors weren't tested, and nor was the harmonic approximation. We know of no measured barrier or rate that is surely this defect's, so these values are unchecked."], "members": [{"member": "In:Ga:Zn = 3:1:0, cooled at 10 K/ps", "note": "Over 16 of 16 sites, with a standard error of about 0.29. At 16 of them, in some method and with electrons at the conduction edge, the defect may sooner change its charge.", "r²SCAN": 5.8, "HSE06": 2.7, "DD-PBE0": 2.5, "HSE06, relaxed": 2.6}, {"member": "In:Ga:Zn = 3:1:1, cooled at 10 K/ps", "note": "Over 16 of 16 sites, with a standard error of about 0.43. At 16 of them, in some method and with electrons at the conduction edge, the defect may sooner change its charge.", "r²SCAN": 5.9, "HSE06": 3.0, "DD-PBE0": 2.8, "HSE06, relaxed": 3.0}, {"member": "In:Ga:Zn = 3:1:2, cooled at 10 K/ps", "note": "Over 13 of 14 sites, with a standard error of about 0.42. At 13 of them, in some method and with electrons at the conduction edge, the defect may sooner change its charge.", "r²SCAN": 5.8, "HSE06": 2.8, "DD-PBE0": 2.6, "HSE06, relaxed": 2.8}], "agreement": {"margin": 0.61, "all methods": {"on_each_member's_sign": {"agree": 0, "disagree": 0, "too_close_to_tell": 3}, "on_each_pair's_order": {"agree": 0, "disagree": 0, "too_close_to_tell": 3}}, "HSE06 against r²SCAN": {"on_each_member's_sign": {"agree": 3, "disagree": 0}, "on_each_pair's_order": {"agree": 0, "disagree": 0, "too_close_to_tell": 3}, "mean_difference": -3.0, "mean_absolute_difference_as_percent_of_the_mean_size": 51.4, "mean_absolute_difference_in_changes_between_members_as_percent_of_their_mean_size": null}, "DD-PBE0 against r²SCAN": {"on_each_member's_sign": {"agree": 3, "disagree": 0}, "on_each_pair's_order": {"agree": 0, "disagree": 0, "too_close_to_tell": 3}, "mean_difference": -3.2, "mean_absolute_difference_as_percent_of_the_mean_size": 54.9, "mean_absolute_difference_in_changes_between_members_as_percent_of_their_mean_size": null}, "HSE06, relaxed against r²SCAN": {"on_each_member's_sign": {"agree": 3, "disagree": 0}, "on_each_pair's_order": {"agree": 0, "disagree": 0, "too_close_to_tell": 3}, "mean_difference": -3.03, "mean_absolute_difference_as_percent_of_the_mean_size": 52.0, "mean_absolute_difference_in_changes_between_members_as_percent_of_their_mean_size": null}}}, {"quantity": "the mean over sites of the level (0/−2) from the conduction edge, in eV", "methods_and_checks": ["Plane-wave PAW DFT in our DFT code, in periodic amorphous cells of about 72 metal atoms that a learned potential quenched and r²SCAN relaxed. r²SCAN found the structures, and the hybrids are single points there. DD-PBE0 has 1/ε∞ of exact exchange, and HISS is a double range-separated hybrid. Each site is an O that was chosen at random, apart from its cell's others. \"HSE06, relaxed\" is no single point, but has each structure converged again in HSE06. At each charge DFT relaxed starting structures about the site. Where a first round of those gave a form of the wanted sort, with an even number of electrons, a learned potential proposed more. The lowest form of that sort was taken, which needn't be the lowest in the cell. Where hops were searched, it then settled, step by step, into any lower minimum that it reaches with its charge kept, either over less than 0.2 eV or, if that minimum is no hop away, by a way no higher than its lowest hop. The film wasn't annealed about it. At −2 the added O is an oxide ion like the rest, and is taken to be the one that is left over when all O are matched to the perfect film's sites by the least movement. At 0 two O are bonded, as a peroxide. The first starts lay within about 3.5 Å of the chosen O, and were followed wherever they relaxed to. The charge −1, which has one hole within 4.2 Å of the added O, was searched from their forms. A single hole counts as trapped if two atoms have at least 0.45 of its spin in r²SCAN, by Hirshfeld's moments. r²SCAN tends to spread a hole, and to distort the film too little about it. It may find none where a hybrid would, and the hybrids' single points may bind one too weakly. That, or a missed form, would make the correlation energy U too low. So a hole was also relaxed in HSE06 directly, with the metals pushed back from one O near the defect, and the spin set there. It began from r²SCAN's lowest minimum, or from the form with no hole, and r²SCAN's starts may include its result. In \"HSE06, relaxed\", levels and comparisons between sites take the lower of the two forms, unless that hole went over 4.2 Å away. Where it's over 0.1 eV the lower, those comparisons leave out the other methods' values that involve this charge, as a film's means always do. They leave out those values in every method where HSE06's hole didn't stay at the defect, and r²SCAN's lies over 0.2 eV above one that spread or went elsewhere. A formation energy has the Fermi level at the same method's conduction edge, counts O from ½O₂ at rest, and has Kumagai and Oba's correction for a charge's images. A level (q/q′) is the Fermi level at which those charges' lowest forms tie. Unless they say otherwise, levels are counted from the same method's conduction edge in the perfect cell, with its atoms at rest, so a positive one is in the band. The valence edge is that cell's highest filled level, and a level under it means that the holes would rather be in the band. Two charges' forms may lie at different places, and what is calculated from both then includes the energy of that move. A site that has no such form, as one that traps nothing, has no value. Two sites that lead to one form count once. The methods share their sites, so they can agree on a difference that is only the sites' scatter. At 30 sites of ten such defects in three compositions, r²SCAN's search was repeated with up to twice the starts and other random shakes. Of their 55 forms, 51 kept their energy within 0.05 eV. The other four differed by 0.3 to 0.5 eV (20 to 35% of r²SCAN's mean gap), two each way, so a search can miss a lower form. In cells four times as large, relaxed again in r²SCAN at the lower cutoff and with no new search, 55 formation energies moved by 0.13 eV, and 39 levels by 0.12 (root mean squares; both about 9% of that gap). Those of charged added O, of two holes and of two trapped electrons moved by up to 0.5. At the same structures, 16 r²SCAN levels differed in VASP by 0.04 eV, and 47 formation energies by 0.08 (root mean squares; 3 and 6% of that gap). From each method's conduction edge, 27 two-electron levels of added O, and of N, F or Cl in an O's place, lay on average 0.60 eV higher in r²SCAN than in the RPA with G₀W₀'s edge, and 0.42 higher in HSE06 (20 and 14% of G₀W₀'s gap). DD-PBE0's and HISS's differed from the RPA's by 2 and 4% of it (root mean squares). No energy or level of this defect in an amorphous film was compared with a measurement, so those and their trends with composition are unchecked. We found no sound measured energy of a peroxide of In, Ga or Zn. In crystals, the enthalpies of making Li₂O₂, SrO₂ and BaO₂ from their metals' oxides and O₂ were compared with measured ones, at 298 K and with r²SCAN's harmonic modes. HSE06's were too high by 0.29 eV for each added O (a root mean square; 49% of their size), which misses our bar of 0.2 eV, DD-PBE0's by 49%, HISS's by 41% and r²SCAN's by 27%. HSE06's changes between metals were off by 17% of the measured changes, within our bar of 50%. HSE06's gap of amorphous InGaZnO₄ is 21% under measured ones, and DD-PBE0's and HISS's are 8 to 9% over."], "members": [{"member": "In:Ga:Zn = 3:1:0, cooled at 10 K/ps", "note": "Over 16 of 16 sites, with a standard error of about 0.04. Hops were searched at 15 sites, which lets a form settle lower.", "r²SCAN": -0.52, "HSE06": -0.62, "DD-PBE0": -0.94, "HSE06, relaxed": -0.65}, {"member": "In:Ga:Zn = 3:1:1, cooled at 10 K/ps", "note": "Over 16 of 16 sites, with a standard error of about 0.05. Hops were searched at 16 sites, which lets a form settle lower.", "r²SCAN": -0.51, "HSE06": -0.63, "DD-PBE0": -0.97, "HSE06, relaxed": -0.67}, {"member": "In:Ga:Zn = 3:1:2, cooled at 10 K/ps", "note": "Over 14 of 14 sites, with a standard error of about 0.04. Hops were searched at 14 sites, which lets a form settle lower.", "r²SCAN": -0.61, "HSE06": -0.74, "DD-PBE0": -1.08, "HSE06, relaxed": -0.77}], "agreement": {"margin": 0.08, "all methods": {"on_each_member's_sign": {"agree": 3, "disagree": 0}, "on_each_pair's_order": {"agree": 2, "disagree": 0, "too_close_to_tell": 1}}, "HSE06 against r²SCAN": {"on_each_member's_sign": {"agree": 3, "disagree": 0}, "on_each_pair's_order": {"agree": 2, "disagree": 0, "too_close_to_tell": 1}, "mean_difference": -0.117, "mean_absolute_difference_as_percent_of_the_mean_size": 21.3, "mean_absolute_difference_in_changes_between_members_as_percent_of_their_mean_size": null}, "DD-PBE0 against r²SCAN": {"on_each_member's_sign": {"agree": 3, "disagree": 0}, "on_each_pair's_order": {"agree": 2, "disagree": 0, "too_close_to_tell": 1}, "mean_difference": -0.45, "mean_absolute_difference_as_percent_of_the_mean_size": 82.3, "mean_absolute_difference_in_changes_between_members_as_percent_of_their_mean_size": null}, "HSE06, relaxed against r²SCAN": {"on_each_member's_sign": {"agree": 3, "disagree": 0}, "on_each_pair's_order": {"agree": 2, "disagree": 0, "too_close_to_tell": 1}, "mean_difference": -0.15, "mean_absolute_difference_as_percent_of_the_mean_size": 27.4, "mean_absolute_difference_in_changes_between_members_as_percent_of_their_mean_size": null}}}, {"quantity": "the mean over sites of the level (0/−1) from the conduction edge, in eV", "methods_and_checks": ["Plane-wave PAW DFT in our DFT code, in periodic amorphous cells of about 72 metal atoms that a learned potential quenched and r²SCAN relaxed. r²SCAN found the structures, and the hybrids are single points there. DD-PBE0 has 1/ε∞ of exact exchange, and HISS is a double range-separated hybrid. Each site is an O that was chosen at random, apart from its cell's others. \"HSE06, relaxed\" is no single point, but has each structure converged again in HSE06. At each charge DFT relaxed starting structures about the site. Where a first round of those gave a form of the wanted sort, with an even number of electrons, a learned potential proposed more. The lowest form of that sort was taken, which needn't be the lowest in the cell. Where hops were searched, it then settled, step by step, into any lower minimum that it reaches with its charge kept, either over less than 0.2 eV or, if that minimum is no hop away, by a way no higher than its lowest hop. The film wasn't annealed about it. At −2 the added O is an oxide ion like the rest, and is taken to be the one that is left over when all O are matched to the perfect film's sites by the least movement. At 0 two O are bonded, as a peroxide. The first starts lay within about 3.5 Å of the chosen O, and were followed wherever they relaxed to. The charge −1, which has one hole within 4.2 Å of the added O, was searched from their forms. A single hole counts as trapped if two atoms have at least 0.45 of its spin in r²SCAN, by Hirshfeld's moments. r²SCAN tends to spread a hole, and to distort the film too little about it. It may find none where a hybrid would, and the hybrids' single points may bind one too weakly. That, or a missed form, would make the correlation energy U too low. So a hole was also relaxed in HSE06 directly, with the metals pushed back from one O near the defect, and the spin set there. It began from r²SCAN's lowest minimum, or from the form with no hole, and r²SCAN's starts may include its result. In \"HSE06, relaxed\", levels and comparisons between sites take the lower of the two forms, unless that hole went over 4.2 Å away. Where it's over 0.1 eV the lower, those comparisons leave out the other methods' values that involve this charge, as a film's means always do. They leave out those values in every method where HSE06's hole didn't stay at the defect, and r²SCAN's lies over 0.2 eV above one that spread or went elsewhere. A formation energy has the Fermi level at the same method's conduction edge, counts O from ½O₂ at rest, and has Kumagai and Oba's correction for a charge's images. A level (q/q′) is the Fermi level at which those charges' lowest forms tie. Unless they say otherwise, levels are counted from the same method's conduction edge in the perfect cell, with its atoms at rest, so a positive one is in the band. The valence edge is that cell's highest filled level, and a level under it means that the holes would rather be in the band. Two charges' forms may lie at different places, and what is calculated from both then includes the energy of that move. A site that has no such form, as one that traps nothing, has no value. Two sites that lead to one form count once. The methods share their sites, so they can agree on a difference that is only the sites' scatter. At 30 sites of ten such defects in three compositions, r²SCAN's search was repeated with up to twice the starts and other random shakes. Of their 55 forms, 51 kept their energy within 0.05 eV. The other four differed by 0.3 to 0.5 eV (20 to 35% of r²SCAN's mean gap), two each way, so a search can miss a lower form. In cells four times as large, relaxed again in r²SCAN at the lower cutoff and with no new search, 55 formation energies moved by 0.13 eV, and 39 levels by 0.12 (root mean squares; both about 9% of that gap). Those of charged added O, of two holes and of two trapped electrons moved by up to 0.5. At the same structures, 16 r²SCAN levels differed in VASP by 0.04 eV, and 47 formation energies by 0.08 (root mean squares; 3 and 6% of that gap). From each method's conduction edge, 27 two-electron levels of added O, and of N, F or Cl in an O's place, lay on average 0.60 eV higher in r²SCAN than in the RPA with G₀W₀'s edge, and 0.42 higher in HSE06 (20 and 14% of G₀W₀'s gap). DD-PBE0's and HISS's differed from the RPA's by 2 and 4% of it (root mean squares). No energy or level of this defect in an amorphous film was compared with a measurement, so those and their trends with composition are unchecked. We found no sound measured energy of a peroxide of In, Ga or Zn. In crystals, the enthalpies of making Li₂O₂, SrO₂ and BaO₂ from their metals' oxides and O₂ were compared with measured ones, at 298 K and with r²SCAN's harmonic modes. HSE06's were too high by 0.29 eV for each added O (a root mean square; 49% of their size), which misses our bar of 0.2 eV, DD-PBE0's by 49%, HISS's by 41% and r²SCAN's by 27%. HSE06's changes between metals were off by 17% of the measured changes, within our bar of 50%. HSE06's gap of amorphous InGaZnO₄ is 21% under measured ones, and DD-PBE0's and HISS's are 8 to 9% over."], "members": [{"member": "In:Ga:Zn = 3:1:0, cooled at 10 K/ps", "note": "Over 16 of 16 sites, with a standard error of about 0.06. Hops were searched at 15 sites, which lets a form settle lower.", "HSE06, relaxed": -0.16}, {"member": "In:Ga:Zn = 3:1:1, cooled at 10 K/ps", "note": "Over 16 of 16 sites, with a standard error of about 0.08. Hops were searched at 16 sites, which lets a form settle lower.", "HSE06, relaxed": -0.23}, {"member": "In:Ga:Zn = 3:1:2, cooled at 10 K/ps", "note": "Over 14 of 14 sites, with a standard error of about 0.08. Hops were searched at 14 sites, which lets a form settle lower.", "HSE06, relaxed": -0.34}]}, {"quantity": "the mean over sites of the level (−1/−2) from the conduction edge, in eV", "methods_and_checks": ["Plane-wave PAW DFT in our DFT code, in periodic amorphous cells of about 72 metal atoms that a learned potential quenched and r²SCAN relaxed. r²SCAN found the structures, and the hybrids are single points there. DD-PBE0 has 1/ε∞ of exact exchange, and HISS is a double range-separated hybrid. Each site is an O that was chosen at random, apart from its cell's others. \"HSE06, relaxed\" is no single point, but has each structure converged again in HSE06. At each charge DFT relaxed starting structures about the site. Where a first round of those gave a form of the wanted sort, with an even number of electrons, a learned potential proposed more. The lowest form of that sort was taken, which needn't be the lowest in the cell. Where hops were searched, it then settled, step by step, into any lower minimum that it reaches with its charge kept, either over less than 0.2 eV or, if that minimum is no hop away, by a way no higher than its lowest hop. The film wasn't annealed about it. At −2 the added O is an oxide ion like the rest, and is taken to be the one that is left over when all O are matched to the perfect film's sites by the least movement. At 0 two O are bonded, as a peroxide. The first starts lay within about 3.5 Å of the chosen O, and were followed wherever they relaxed to. The charge −1, which has one hole within 4.2 Å of the added O, was searched from their forms. A single hole counts as trapped if two atoms have at least 0.45 of its spin in r²SCAN, by Hirshfeld's moments. r²SCAN tends to spread a hole, and to distort the film too little about it. It may find none where a hybrid would, and the hybrids' single points may bind one too weakly. That, or a missed form, would make the correlation energy U too low. So a hole was also relaxed in HSE06 directly, with the metals pushed back from one O near the defect, and the spin set there. It began from r²SCAN's lowest minimum, or from the form with no hole, and r²SCAN's starts may include its result. In \"HSE06, relaxed\", levels and comparisons between sites take the lower of the two forms, unless that hole went over 4.2 Å away. Where it's over 0.1 eV the lower, those comparisons leave out the other methods' values that involve this charge, as a film's means always do. They leave out those values in every method where HSE06's hole didn't stay at the defect, and r²SCAN's lies over 0.2 eV above one that spread or went elsewhere. A formation energy has the Fermi level at the same method's conduction edge, counts O from ½O₂ at rest, and has Kumagai and Oba's correction for a charge's images. A level (q/q′) is the Fermi level at which those charges' lowest forms tie. Unless they say otherwise, levels are counted from the same method's conduction edge in the perfect cell, with its atoms at rest, so a positive one is in the band. The valence edge is that cell's highest filled level, and a level under it means that the holes would rather be in the band. Two charges' forms may lie at different places, and what is calculated from both then includes the energy of that move. A site that has no such form, as one that traps nothing, has no value. Two sites that lead to one form count once. The methods share their sites, so they can agree on a difference that is only the sites' scatter. At 30 sites of ten such defects in three compositions, r²SCAN's search was repeated with up to twice the starts and other random shakes. Of their 55 forms, 51 kept their energy within 0.05 eV. The other four differed by 0.3 to 0.5 eV (20 to 35% of r²SCAN's mean gap), two each way, so a search can miss a lower form. In cells four times as large, relaxed again in r²SCAN at the lower cutoff and with no new search, 55 formation energies moved by 0.13 eV, and 39 levels by 0.12 (root mean squares; both about 9% of that gap). Those of charged added O, of two holes and of two trapped electrons moved by up to 0.5. At the same structures, 16 r²SCAN levels differed in VASP by 0.04 eV, and 47 formation energies by 0.08 (root mean squares; 3 and 6% of that gap). From each method's conduction edge, 27 two-electron levels of added O, and of N, F or Cl in an O's place, lay on average 0.60 eV higher in r²SCAN than in the RPA with G₀W₀'s edge, and 0.42 higher in HSE06 (20 and 14% of G₀W₀'s gap). DD-PBE0's and HISS's differed from the RPA's by 2 and 4% of it (root mean squares). No energy or level of this defect in an amorphous film was compared with a measurement, so those and their trends with composition are unchecked. We found no sound measured energy of a peroxide of In, Ga or Zn. In crystals, the enthalpies of making Li₂O₂, SrO₂ and BaO₂ from their metals' oxides and O₂ were compared with measured ones, at 298 K and with r²SCAN's harmonic modes. HSE06's were too high by 0.29 eV for each added O (a root mean square; 49% of their size), which misses our bar of 0.2 eV, DD-PBE0's by 49%, HISS's by 41% and r²SCAN's by 27%. HSE06's changes between metals were off by 17% of the measured changes, within our bar of 50%. HSE06's gap of amorphous InGaZnO₄ is 21% under measured ones, and DD-PBE0's and HISS's are 8 to 9% over."], "members": [{"member": "In:Ga:Zn = 3:1:0, cooled at 10 K/ps", "note": "Over 16 of 16 sites, with a standard error of about 0.06. Hops were searched at 15 sites, which lets a form settle lower.", "HSE06, relaxed": -1.14}, {"member": "In:Ga:Zn = 3:1:1, cooled at 10 K/ps", "note": "Over 16 of 16 sites, with a standard error of about 0.07. Hops were searched at 16 sites, which lets a form settle lower.", "HSE06, relaxed": -1.1}, {"member": "In:Ga:Zn = 3:1:2, cooled at 10 K/ps", "note": "Over 14 of 14 sites, with a standard error of about 0.07. Hops were searched at 14 sites, which lets a form settle lower.", "HSE06, relaxed": -1.21}]}, {"quantity": "the mean over sites of the level (0/−2) over the valence edge, in eV", "methods_and_checks": ["Plane-wave PAW DFT in our DFT code, in periodic amorphous cells of about 72 metal atoms that a learned potential quenched and r²SCAN relaxed. r²SCAN found the structures, and the hybrids are single points there. DD-PBE0 has 1/ε∞ of exact exchange, and HISS is a double range-separated hybrid. Each site is an O that was chosen at random, apart from its cell's others. \"HSE06, relaxed\" is no single point, but has each structure converged again in HSE06. At each charge DFT relaxed starting structures about the site. Where a first round of those gave a form of the wanted sort, with an even number of electrons, a learned potential proposed more. The lowest form of that sort was taken, which needn't be the lowest in the cell. Where hops were searched, it then settled, step by step, into any lower minimum that it reaches with its charge kept, either over less than 0.2 eV or, if that minimum is no hop away, by a way no higher than its lowest hop. The film wasn't annealed about it. At −2 the added O is an oxide ion like the rest, and is taken to be the one that is left over when all O are matched to the perfect film's sites by the least movement. At 0 two O are bonded, as a peroxide. The first starts lay within about 3.5 Å of the chosen O, and were followed wherever they relaxed to. The charge −1, which has one hole within 4.2 Å of the added O, was searched from their forms. A single hole counts as trapped if two atoms have at least 0.45 of its spin in r²SCAN, by Hirshfeld's moments. r²SCAN tends to spread a hole, and to distort the film too little about it. It may find none where a hybrid would, and the hybrids' single points may bind one too weakly. That, or a missed form, would make the correlation energy U too low. So a hole was also relaxed in HSE06 directly, with the metals pushed back from one O near the defect, and the spin set there. It began from r²SCAN's lowest minimum, or from the form with no hole, and r²SCAN's starts may include its result. In \"HSE06, relaxed\", levels and comparisons between sites take the lower of the two forms, unless that hole went over 4.2 Å away. Where it's over 0.1 eV the lower, those comparisons leave out the other methods' values that involve this charge, as a film's means always do. They leave out those values in every method where HSE06's hole didn't stay at the defect, and r²SCAN's lies over 0.2 eV above one that spread or went elsewhere. A formation energy has the Fermi level at the same method's conduction edge, counts O from ½O₂ at rest, and has Kumagai and Oba's correction for a charge's images. A level (q/q′) is the Fermi level at which those charges' lowest forms tie. Unless they say otherwise, levels are counted from the same method's conduction edge in the perfect cell, with its atoms at rest, so a positive one is in the band. The valence edge is that cell's highest filled level, and a level under it means that the holes would rather be in the band. Two charges' forms may lie at different places, and what is calculated from both then includes the energy of that move. A site that has no such form, as one that traps nothing, has no value. Two sites that lead to one form count once. The methods share their sites, so they can agree on a difference that is only the sites' scatter. At 30 sites of ten such defects in three compositions, r²SCAN's search was repeated with up to twice the starts and other random shakes. Of their 55 forms, 51 kept their energy within 0.05 eV. The other four differed by 0.3 to 0.5 eV (20 to 35% of r²SCAN's mean gap), two each way, so a search can miss a lower form. In cells four times as large, relaxed again in r²SCAN at the lower cutoff and with no new search, 55 formation energies moved by 0.13 eV, and 39 levels by 0.12 (root mean squares; both about 9% of that gap). Those of charged added O, of two holes and of two trapped electrons moved by up to 0.5. At the same structures, 16 r²SCAN levels differed in VASP by 0.04 eV, and 47 formation energies by 0.08 (root mean squares; 3 and 6% of that gap). From each method's conduction edge, 27 two-electron levels of added O, and of N, F or Cl in an O's place, lay on average 0.60 eV higher in r²SCAN than in the RPA with G₀W₀'s edge, and 0.42 higher in HSE06 (20 and 14% of G₀W₀'s gap). DD-PBE0's and HISS's differed from the RPA's by 2 and 4% of it (root mean squares). No energy or level of this defect in an amorphous film was compared with a measurement, so those and their trends with composition are unchecked. We found no sound measured energy of a peroxide of In, Ga or Zn. In crystals, the enthalpies of making Li₂O₂, SrO₂ and BaO₂ from their metals' oxides and O₂ were compared with measured ones, at 298 K and with r²SCAN's harmonic modes. HSE06's were too high by 0.29 eV for each added O (a root mean square; 49% of their size), which misses our bar of 0.2 eV, DD-PBE0's by 49%, HISS's by 41% and r²SCAN's by 27%. HSE06's changes between metals were off by 17% of the measured changes, within our bar of 50%. HSE06's gap of amorphous InGaZnO₄ is 21% under measured ones, and DD-PBE0's and HISS's are 8 to 9% over."], "members": [{"member": "In:Ga:Zn = 3:1:0, cooled at 10 K/ps", "note": "Over 16 of 16 sites, with a standard error of about 0.03. Hops were searched at 15 sites, which lets a form settle lower.", "r²SCAN": 0.78, "HSE06": 1.65, "DD-PBE0": 2.07, "HSE06, relaxed": 1.68}, {"member": "In:Ga:Zn = 3:1:1, cooled at 10 K/ps", "note": "Over 16 of 16 sites, with a standard error of about 0.05. Hops were searched at 16 sites, which lets a form settle lower.", "r²SCAN": 0.65, "HSE06": 1.59, "DD-PBE0": 2.03, "HSE06, relaxed": 1.63}, {"member": "In:Ga:Zn = 3:1:2, cooled at 10 K/ps", "note": "Over 14 of 14 sites, with a standard error of about 0.04. Hops were searched at 14 sites, which lets a form settle lower.", "r²SCAN": 0.5, "HSE06": 1.46, "DD-PBE0": 1.91, "HSE06, relaxed": 1.47}], "agreement": {"margin": 0.07, "all methods": {"on_each_member's_sign": {"agree": 3, "disagree": 0}, "on_each_pair's_order": {"agree": 2, "disagree": 0, "too_close_to_tell": 1}}, "HSE06 against r²SCAN": {"on_each_member's_sign": {"agree": 3, "disagree": 0}, "on_each_pair's_order": {"agree": 2, "disagree": 0, "too_close_to_tell": 1}, "mean_difference": 0.923, "mean_absolute_difference_as_percent_of_the_mean_size": 143.5, "mean_absolute_difference_in_changes_between_members_as_percent_of_their_mean_size": 32.1}, "DD-PBE0 against r²SCAN": {"on_each_member's_sign": {"agree": 3, "disagree": 0}, "on_each_pair's_order": {"agree": 2, "disagree": 0, "too_close_to_tell": 1}, "mean_difference": 1.36, "mean_absolute_difference_as_percent_of_the_mean_size": 211.4, "mean_absolute_difference_in_changes_between_members_as_percent_of_their_mean_size": 42.9}, "HSE06, relaxed against r²SCAN": {"on_each_member's_sign": {"agree": 3, "disagree": 0}, "on_each_pair's_order": {"agree": 2, "disagree": 0, "too_close_to_tell": 1}, "mean_difference": 0.95, "mean_absolute_difference_as_percent_of_the_mean_size": 147.7, "mean_absolute_difference_in_changes_between_members_as_percent_of_their_mean_size": 28.6}}}, {"quantity": "the mean over sites of the level (0/−1) over the valence edge, in eV", "methods_and_checks": ["Plane-wave PAW DFT in our DFT code, in periodic amorphous cells of about 72 metal atoms that a learned potential quenched and r²SCAN relaxed. r²SCAN found the structures, and the hybrids are single points there. DD-PBE0 has 1/ε∞ of exact exchange, and HISS is a double range-separated hybrid. Each site is an O that was chosen at random, apart from its cell's others. \"HSE06, relaxed\" is no single point, but has each structure converged again in HSE06. At each charge DFT relaxed starting structures about the site. Where a first round of those gave a form of the wanted sort, with an even number of electrons, a learned potential proposed more. The lowest form of that sort was taken, which needn't be the lowest in the cell. Where hops were searched, it then settled, step by step, into any lower minimum that it reaches with its charge kept, either over less than 0.2 eV or, if that minimum is no hop away, by a way no higher than its lowest hop. The film wasn't annealed about it. At −2 the added O is an oxide ion like the rest, and is taken to be the one that is left over when all O are matched to the perfect film's sites by the least movement. At 0 two O are bonded, as a peroxide. The first starts lay within about 3.5 Å of the chosen O, and were followed wherever they relaxed to. The charge −1, which has one hole within 4.2 Å of the added O, was searched from their forms. A single hole counts as trapped if two atoms have at least 0.45 of its spin in r²SCAN, by Hirshfeld's moments. r²SCAN tends to spread a hole, and to distort the film too little about it. It may find none where a hybrid would, and the hybrids' single points may bind one too weakly. That, or a missed form, would make the correlation energy U too low. So a hole was also relaxed in HSE06 directly, with the metals pushed back from one O near the defect, and the spin set there. It began from r²SCAN's lowest minimum, or from the form with no hole, and r²SCAN's starts may include its result. In \"HSE06, relaxed\", levels and comparisons between sites take the lower of the two forms, unless that hole went over 4.2 Å away. Where it's over 0.1 eV the lower, those comparisons leave out the other methods' values that involve this charge, as a film's means always do. They leave out those values in every method where HSE06's hole didn't stay at the defect, and r²SCAN's lies over 0.2 eV above one that spread or went elsewhere. A formation energy has the Fermi level at the same method's conduction edge, counts O from ½O₂ at rest, and has Kumagai and Oba's correction for a charge's images. A level (q/q′) is the Fermi level at which those charges' lowest forms tie. Unless they say otherwise, levels are counted from the same method's conduction edge in the perfect cell, with its atoms at rest, so a positive one is in the band. The valence edge is that cell's highest filled level, and a level under it means that the holes would rather be in the band. Two charges' forms may lie at different places, and what is calculated from both then includes the energy of that move. A site that has no such form, as one that traps nothing, has no value. Two sites that lead to one form count once. The methods share their sites, so they can agree on a difference that is only the sites' scatter. At 30 sites of ten such defects in three compositions, r²SCAN's search was repeated with up to twice the starts and other random shakes. Of their 55 forms, 51 kept their energy within 0.05 eV. The other four differed by 0.3 to 0.5 eV (20 to 35% of r²SCAN's mean gap), two each way, so a search can miss a lower form. In cells four times as large, relaxed again in r²SCAN at the lower cutoff and with no new search, 55 formation energies moved by 0.13 eV, and 39 levels by 0.12 (root mean squares; both about 9% of that gap). Those of charged added O, of two holes and of two trapped electrons moved by up to 0.5. At the same structures, 16 r²SCAN levels differed in VASP by 0.04 eV, and 47 formation energies by 0.08 (root mean squares; 3 and 6% of that gap). From each method's conduction edge, 27 two-electron levels of added O, and of N, F or Cl in an O's place, lay on average 0.60 eV higher in r²SCAN than in the RPA with G₀W₀'s edge, and 0.42 higher in HSE06 (20 and 14% of G₀W₀'s gap). DD-PBE0's and HISS's differed from the RPA's by 2 and 4% of it (root mean squares). No energy or level of this defect in an amorphous film was compared with a measurement, so those and their trends with composition are unchecked. We found no sound measured energy of a peroxide of In, Ga or Zn. In crystals, the enthalpies of making Li₂O₂, SrO₂ and BaO₂ from their metals' oxides and O₂ were compared with measured ones, at 298 K and with r²SCAN's harmonic modes. HSE06's were too high by 0.29 eV for each added O (a root mean square; 49% of their size), which misses our bar of 0.2 eV, DD-PBE0's by 49%, HISS's by 41% and r²SCAN's by 27%. HSE06's changes between metals were off by 17% of the measured changes, within our bar of 50%. HSE06's gap of amorphous InGaZnO₄ is 21% under measured ones, and DD-PBE0's and HISS's are 8 to 9% over."], "members": [{"member": "In:Ga:Zn = 3:1:0, cooled at 10 K/ps", "note": "Over 16 of 16 sites, with a standard error of about 0.07. Hops were searched at 15 sites, which lets a form settle lower.", "HSE06, relaxed": 2.17}, {"member": "In:Ga:Zn = 3:1:1, cooled at 10 K/ps", "note": "Over 16 of 16 sites, with a standard error of about 0.08. Hops were searched at 16 sites, which lets a form settle lower.", "HSE06, relaxed": 2.07}, {"member": "In:Ga:Zn = 3:1:2, cooled at 10 K/ps", "note": "Over 14 of 14 sites, with a standard error of about 0.08. Hops were searched at 14 sites, which lets a form settle lower.", "HSE06, relaxed": 1.9}]}, {"quantity": "the mean over sites of the level (−1/−2) over the valence edge, in eV", "methods_and_checks": ["Plane-wave PAW DFT in our DFT code, in periodic amorphous cells of about 72 metal atoms that a learned potential quenched and r²SCAN relaxed. r²SCAN found the structures, and the hybrids are single points there. DD-PBE0 has 1/ε∞ of exact exchange, and HISS is a double range-separated hybrid. Each site is an O that was chosen at random, apart from its cell's others. \"HSE06, relaxed\" is no single point, but has each structure converged again in HSE06. At each charge DFT relaxed starting structures about the site. Where a first round of those gave a form of the wanted sort, with an even number of electrons, a learned potential proposed more. The lowest form of that sort was taken, which needn't be the lowest in the cell. Where hops were searched, it then settled, step by step, into any lower minimum that it reaches with its charge kept, either over less than 0.2 eV or, if that minimum is no hop away, by a way no higher than its lowest hop. The film wasn't annealed about it. At −2 the added O is an oxide ion like the rest, and is taken to be the one that is left over when all O are matched to the perfect film's sites by the least movement. At 0 two O are bonded, as a peroxide. The first starts lay within about 3.5 Å of the chosen O, and were followed wherever they relaxed to. The charge −1, which has one hole within 4.2 Å of the added O, was searched from their forms. A single hole counts as trapped if two atoms have at least 0.45 of its spin in r²SCAN, by Hirshfeld's moments. r²SCAN tends to spread a hole, and to distort the film too little about it. It may find none where a hybrid would, and the hybrids' single points may bind one too weakly. That, or a missed form, would make the correlation energy U too low. So a hole was also relaxed in HSE06 directly, with the metals pushed back from one O near the defect, and the spin set there. It began from r²SCAN's lowest minimum, or from the form with no hole, and r²SCAN's starts may include its result. In \"HSE06, relaxed\", levels and comparisons between sites take the lower of the two forms, unless that hole went over 4.2 Å away. Where it's over 0.1 eV the lower, those comparisons leave out the other methods' values that involve this charge, as a film's means always do. They leave out those values in every method where HSE06's hole didn't stay at the defect, and r²SCAN's lies over 0.2 eV above one that spread or went elsewhere. A formation energy has the Fermi level at the same method's conduction edge, counts O from ½O₂ at rest, and has Kumagai and Oba's correction for a charge's images. A level (q/q′) is the Fermi level at which those charges' lowest forms tie. Unless they say otherwise, levels are counted from the same method's conduction edge in the perfect cell, with its atoms at rest, so a positive one is in the band. The valence edge is that cell's highest filled level, and a level under it means that the holes would rather be in the band. Two charges' forms may lie at different places, and what is calculated from both then includes the energy of that move. A site that has no such form, as one that traps nothing, has no value. Two sites that lead to one form count once. The methods share their sites, so they can agree on a difference that is only the sites' scatter. At 30 sites of ten such defects in three compositions, r²SCAN's search was repeated with up to twice the starts and other random shakes. Of their 55 forms, 51 kept their energy within 0.05 eV. The other four differed by 0.3 to 0.5 eV (20 to 35% of r²SCAN's mean gap), two each way, so a search can miss a lower form. In cells four times as large, relaxed again in r²SCAN at the lower cutoff and with no new search, 55 formation energies moved by 0.13 eV, and 39 levels by 0.12 (root mean squares; both about 9% of that gap). Those of charged added O, of two holes and of two trapped electrons moved by up to 0.5. At the same structures, 16 r²SCAN levels differed in VASP by 0.04 eV, and 47 formation energies by 0.08 (root mean squares; 3 and 6% of that gap). From each method's conduction edge, 27 two-electron levels of added O, and of N, F or Cl in an O's place, lay on average 0.60 eV higher in r²SCAN than in the RPA with G₀W₀'s edge, and 0.42 higher in HSE06 (20 and 14% of G₀W₀'s gap). DD-PBE0's and HISS's differed from the RPA's by 2 and 4% of it (root mean squares). No energy or level of this defect in an amorphous film was compared with a measurement, so those and their trends with composition are unchecked. We found no sound measured energy of a peroxide of In, Ga or Zn. In crystals, the enthalpies of making Li₂O₂, SrO₂ and BaO₂ from their metals' oxides and O₂ were compared with measured ones, at 298 K and with r²SCAN's harmonic modes. HSE06's were too high by 0.29 eV for each added O (a root mean square; 49% of their size), which misses our bar of 0.2 eV, DD-PBE0's by 49%, HISS's by 41% and r²SCAN's by 27%. HSE06's changes between metals were off by 17% of the measured changes, within our bar of 50%. HSE06's gap of amorphous InGaZnO₄ is 21% under measured ones, and DD-PBE0's and HISS's are 8 to 9% over."], "members": [{"member": "In:Ga:Zn = 3:1:0, cooled at 10 K/ps", "note": "Over 16 of 16 sites, with a standard error of about 0.05. Hops were searched at 15 sites, which lets a form settle lower.", "HSE06, relaxed": 1.19}, {"member": "In:Ga:Zn = 3:1:1, cooled at 10 K/ps", "note": "Over 16 of 16 sites, with a standard error of about 0.06. Hops were searched at 16 sites, which lets a form settle lower.", "HSE06, relaxed": 1.19}, {"member": "In:Ga:Zn = 3:1:2, cooled at 10 K/ps", "note": "Over 14 of 14 sites, with a standard error of about 0.07. Hops were searched at 14 sites, which lets a form settle lower.", "HSE06, relaxed": 1.04}]}, {"quantity": "the mean over sites of the correlation energy U, which is the second electron's level less the first's, in eV", "methods_and_checks": ["Plane-wave PAW DFT in our DFT code, in periodic amorphous cells of about 72 metal atoms that a learned potential quenched and r²SCAN relaxed. r²SCAN found the structures, and the hybrids are single points there. DD-PBE0 has 1/ε∞ of exact exchange, and HISS is a double range-separated hybrid. Each site is an O that was chosen at random, apart from its cell's others. \"HSE06, relaxed\" is no single point, but has each structure converged again in HSE06. At each charge DFT relaxed starting structures about the site. Where a first round of those gave a form of the wanted sort, with an even number of electrons, a learned potential proposed more. The lowest form of that sort was taken, which needn't be the lowest in the cell. Where hops were searched, it then settled, step by step, into any lower minimum that it reaches with its charge kept, either over less than 0.2 eV or, if that minimum is no hop away, by a way no higher than its lowest hop. The film wasn't annealed about it. At −2 the added O is an oxide ion like the rest, and is taken to be the one that is left over when all O are matched to the perfect film's sites by the least movement. At 0 two O are bonded, as a peroxide. The first starts lay within about 3.5 Å of the chosen O, and were followed wherever they relaxed to. The charge −1, which has one hole within 4.2 Å of the added O, was searched from their forms. A single hole counts as trapped if two atoms have at least 0.45 of its spin in r²SCAN, by Hirshfeld's moments. r²SCAN tends to spread a hole, and to distort the film too little about it. It may find none where a hybrid would, and the hybrids' single points may bind one too weakly. That, or a missed form, would make the correlation energy U too low. So a hole was also relaxed in HSE06 directly, with the metals pushed back from one O near the defect, and the spin set there. It began from r²SCAN's lowest minimum, or from the form with no hole, and r²SCAN's starts may include its result. In \"HSE06, relaxed\", levels and comparisons between sites take the lower of the two forms, unless that hole went over 4.2 Å away. Where it's over 0.1 eV the lower, those comparisons leave out the other methods' values that involve this charge, as a film's means always do. They leave out those values in every method where HSE06's hole didn't stay at the defect, and r²SCAN's lies over 0.2 eV above one that spread or went elsewhere. A formation energy has the Fermi level at the same method's conduction edge, counts O from ½O₂ at rest, and has Kumagai and Oba's correction for a charge's images. A level (q/q′) is the Fermi level at which those charges' lowest forms tie. Unless they say otherwise, levels are counted from the same method's conduction edge in the perfect cell, with its atoms at rest, so a positive one is in the band. The valence edge is that cell's highest filled level, and a level under it means that the holes would rather be in the band. Two charges' forms may lie at different places, and what is calculated from both then includes the energy of that move. A site that has no such form, as one that traps nothing, has no value. Two sites that lead to one form count once. The methods share their sites, so they can agree on a difference that is only the sites' scatter. At 30 sites of ten such defects in three compositions, r²SCAN's search was repeated with up to twice the starts and other random shakes. Of their 55 forms, 51 kept their energy within 0.05 eV. The other four differed by 0.3 to 0.5 eV (20 to 35% of r²SCAN's mean gap), two each way, so a search can miss a lower form. In cells four times as large, relaxed again in r²SCAN at the lower cutoff and with no new search, 55 formation energies moved by 0.13 eV, and 39 levels by 0.12 (root mean squares; both about 9% of that gap). Those of charged added O, of two holes and of two trapped electrons moved by up to 0.5. At the same structures, 16 r²SCAN levels differed in VASP by 0.04 eV, and 47 formation energies by 0.08 (root mean squares; 3 and 6% of that gap). From each method's conduction edge, 27 two-electron levels of added O, and of N, F or Cl in an O's place, lay on average 0.60 eV higher in r²SCAN than in the RPA with G₀W₀'s edge, and 0.42 higher in HSE06 (20 and 14% of G₀W₀'s gap). DD-PBE0's and HISS's differed from the RPA's by 2 and 4% of it (root mean squares). No energy or level of this defect in an amorphous film was compared with a measurement, so those and their trends with composition are unchecked. We found no sound measured energy of a peroxide of In, Ga or Zn. In crystals, the enthalpies of making Li₂O₂, SrO₂ and BaO₂ from their metals' oxides and O₂ were compared with measured ones, at 298 K and with r²SCAN's harmonic modes. HSE06's were too high by 0.29 eV for each added O (a root mean square; 49% of their size), which misses our bar of 0.2 eV, DD-PBE0's by 49%, HISS's by 41% and r²SCAN's by 27%. HSE06's changes between metals were off by 17% of the measured changes, within our bar of 50%. HSE06's gap of amorphous InGaZnO₄ is 21% under measured ones, and DD-PBE0's and HISS's are 8 to 9% over."], "members": [{"member": "In:Ga:Zn = 3:1:0, cooled at 10 K/ps", "note": "Over 16 of 16 sites, with a standard error of about 0.10. Hops were searched at 15 sites, which lets a form settle lower.", "HSE06, relaxed": -0.98}, {"member": "In:Ga:Zn = 3:1:1, cooled at 10 K/ps", "note": "Over 16 of 16 sites, with a standard error of about 0.10. Hops were searched at 16 sites, which lets a form settle lower.", "HSE06, relaxed": -0.88}, {"member": "In:Ga:Zn = 3:1:2, cooled at 10 K/ps", "note": "Over 14 of 14 sites, with a standard error of about 0.13. Hops were searched at 14 sites, which lets a form settle lower.", "HSE06, relaxed": -0.87}]}, {"quantity": "the mean over sites of the formation energy at charge 0, in eV", "methods_and_checks": ["Plane-wave PAW DFT in our DFT code, in periodic amorphous cells of about 72 metal atoms that a learned potential quenched and r²SCAN relaxed. r²SCAN found the structures, and the hybrids are single points there. DD-PBE0 has 1/ε∞ of exact exchange, and HISS is a double range-separated hybrid. Each site is an O that was chosen at random, apart from its cell's others. \"HSE06, relaxed\" is no single point, but has each structure converged again in HSE06. At each charge DFT relaxed starting structures about the site. Where a first round of those gave a form of the wanted sort, with an even number of electrons, a learned potential proposed more. The lowest form of that sort was taken, which needn't be the lowest in the cell. Where hops were searched, it then settled, step by step, into any lower minimum that it reaches with its charge kept, either over less than 0.2 eV or, if that minimum is no hop away, by a way no higher than its lowest hop. The film wasn't annealed about it. At −2 the added O is an oxide ion like the rest, and is taken to be the one that is left over when all O are matched to the perfect film's sites by the least movement. At 0 two O are bonded, as a peroxide. The first starts lay within about 3.5 Å of the chosen O, and were followed wherever they relaxed to. The charge −1, which has one hole within 4.2 Å of the added O, was searched from their forms. A single hole counts as trapped if two atoms have at least 0.45 of its spin in r²SCAN, by Hirshfeld's moments. r²SCAN tends to spread a hole, and to distort the film too little about it. It may find none where a hybrid would, and the hybrids' single points may bind one too weakly. That, or a missed form, would make the correlation energy U too low. So a hole was also relaxed in HSE06 directly, with the metals pushed back from one O near the defect, and the spin set there. It began from r²SCAN's lowest minimum, or from the form with no hole, and r²SCAN's starts may include its result. In \"HSE06, relaxed\", levels and comparisons between sites take the lower of the two forms, unless that hole went over 4.2 Å away. Where it's over 0.1 eV the lower, those comparisons leave out the other methods' values that involve this charge, as a film's means always do. They leave out those values in every method where HSE06's hole didn't stay at the defect, and r²SCAN's lies over 0.2 eV above one that spread or went elsewhere. A formation energy has the Fermi level at the same method's conduction edge, counts O from ½O₂ at rest, and has Kumagai and Oba's correction for a charge's images. A level (q/q′) is the Fermi level at which those charges' lowest forms tie. Unless they say otherwise, levels are counted from the same method's conduction edge in the perfect cell, with its atoms at rest, so a positive one is in the band. The valence edge is that cell's highest filled level, and a level under it means that the holes would rather be in the band. Two charges' forms may lie at different places, and what is calculated from both then includes the energy of that move. A site that has no such form, as one that traps nothing, has no value. Two sites that lead to one form count once. The methods share their sites, so they can agree on a difference that is only the sites' scatter. At 30 sites of ten such defects in three compositions, r²SCAN's search was repeated with up to twice the starts and other random shakes. Of their 55 forms, 51 kept their energy within 0.05 eV. The other four differed by 0.3 to 0.5 eV (20 to 35% of r²SCAN's mean gap), two each way, so a search can miss a lower form. In cells four times as large, relaxed again in r²SCAN at the lower cutoff and with no new search, 55 formation energies moved by 0.13 eV, and 39 levels by 0.12 (root mean squares; both about 9% of that gap). Those of charged added O, of two holes and of two trapped electrons moved by up to 0.5. At the same structures, 16 r²SCAN levels differed in VASP by 0.04 eV, and 47 formation energies by 0.08 (root mean squares; 3 and 6% of that gap). From each method's conduction edge, 27 two-electron levels of added O, and of N, F or Cl in an O's place, lay on average 0.60 eV higher in r²SCAN than in the RPA with G₀W₀'s edge, and 0.42 higher in HSE06 (20 and 14% of G₀W₀'s gap). DD-PBE0's and HISS's differed from the RPA's by 2 and 4% of it (root mean squares). No energy or level of this defect in an amorphous film was compared with a measurement, so those and their trends with composition are unchecked. We found no sound measured energy of a peroxide of In, Ga or Zn. In crystals, the enthalpies of making Li₂O₂, SrO₂ and BaO₂ from their metals' oxides and O₂ were compared with measured ones, at 298 K and with r²SCAN's harmonic modes. HSE06's were too high by 0.29 eV for each added O (a root mean square; 49% of their size), which misses our bar of 0.2 eV, DD-PBE0's by 49%, HISS's by 41% and r²SCAN's by 27%. HSE06's changes between metals were off by 17% of the measured changes, within our bar of 50%. HSE06's gap of amorphous InGaZnO₄ is 21% under measured ones, and DD-PBE0's and HISS's are 8 to 9% over."], "members": [{"member": "In:Ga:Zn = 3:1:0, cooled at 10 K/ps", "note": "Over 16 of 16 sites, with a standard error of about 0.04. Hops were searched at 15 sites, which lets a form settle lower.", "r²SCAN": 0.82, "HSE06": 0.93, "DD-PBE0": 0.92, "HSE06, relaxed": 0.92}, {"member": "In:Ga:Zn = 3:1:1, cooled at 10 K/ps", "note": "Over 16 of 16 sites, with a standard error of about 0.06. Hops were searched at 16 sites, which lets a form settle lower.", "r²SCAN": 0.64, "HSE06": 0.79, "DD-PBE0": 0.78, "HSE06, relaxed": 0.78}, {"member": "In:Ga:Zn = 3:1:2, cooled at 10 K/ps", "note": "Over 14 of 14 sites, with a standard error of about 0.07. Hops were searched at 14 sites, which lets a form settle lower.", "r²SCAN": 0.74, "HSE06": 0.91, "DD-PBE0": 0.9, "HSE06, relaxed": 0.91}], "agreement": {"margin": 0.1, "all methods": {"on_each_member's_sign": {"agree": 3, "disagree": 0}, "on_each_pair's_order": {"agree": 1, "disagree": 0, "too_close_to_tell": 2}}, "HSE06 against r²SCAN": {"on_each_member's_sign": {"agree": 3, "disagree": 0}, "on_each_pair's_order": {"agree": 1, "disagree": 0, "too_close_to_tell": 2}, "mean_difference": 0.143, "mean_absolute_difference_as_percent_of_the_mean_size": 19.5, "mean_absolute_difference_in_changes_between_members_as_percent_of_their_mean_size": 33.3}, "DD-PBE0 against r²SCAN": {"on_each_member's_sign": {"agree": 3, "disagree": 0}, "on_each_pair's_order": {"agree": 1, "disagree": 0, "too_close_to_tell": 2}, "mean_difference": 0.133, "mean_absolute_difference_as_percent_of_the_mean_size": 18.2, "mean_absolute_difference_in_changes_between_members_as_percent_of_their_mean_size": 33.3}, "HSE06, relaxed against r²SCAN": {"on_each_member's_sign": {"agree": 3, "disagree": 0}, "on_each_pair's_order": {"agree": 1, "disagree": 0, "too_close_to_tell": 2}, "mean_difference": 0.137, "mean_absolute_difference_as_percent_of_the_mean_size": 18.6, "mean_absolute_difference_in_changes_between_members_as_percent_of_their_mean_size": 38.9}}}, {"quantity": "the mean over sites of the formation energy at charge −1, in eV", "methods_and_checks": ["Plane-wave PAW DFT in our DFT code, in periodic amorphous cells of about 72 metal atoms that a learned potential quenched and r²SCAN relaxed. r²SCAN found the structures, and the hybrids are single points there. DD-PBE0 has 1/ε∞ of exact exchange, and HISS is a double range-separated hybrid. Each site is an O that was chosen at random, apart from its cell's others. \"HSE06, relaxed\" is no single point, but has each structure converged again in HSE06. At each charge DFT relaxed starting structures about the site. Where a first round of those gave a form of the wanted sort, with an even number of electrons, a learned potential proposed more. The lowest form of that sort was taken, which needn't be the lowest in the cell. Where hops were searched, it then settled, step by step, into any lower minimum that it reaches with its charge kept, either over less than 0.2 eV or, if that minimum is no hop away, by a way no higher than its lowest hop. The film wasn't annealed about it. At −2 the added O is an oxide ion like the rest, and is taken to be the one that is left over when all O are matched to the perfect film's sites by the least movement. At 0 two O are bonded, as a peroxide. The first starts lay within about 3.5 Å of the chosen O, and were followed wherever they relaxed to. The charge −1, which has one hole within 4.2 Å of the added O, was searched from their forms. A single hole counts as trapped if two atoms have at least 0.45 of its spin in r²SCAN, by Hirshfeld's moments. r²SCAN tends to spread a hole, and to distort the film too little about it. It may find none where a hybrid would, and the hybrids' single points may bind one too weakly. That, or a missed form, would make the correlation energy U too low. So a hole was also relaxed in HSE06 directly, with the metals pushed back from one O near the defect, and the spin set there. It began from r²SCAN's lowest minimum, or from the form with no hole, and r²SCAN's starts may include its result. In \"HSE06, relaxed\", levels and comparisons between sites take the lower of the two forms, unless that hole went over 4.2 Å away. Where it's over 0.1 eV the lower, those comparisons leave out the other methods' values that involve this charge, as a film's means always do. They leave out those values in every method where HSE06's hole didn't stay at the defect, and r²SCAN's lies over 0.2 eV above one that spread or went elsewhere. A formation energy has the Fermi level at the same method's conduction edge, counts O from ½O₂ at rest, and has Kumagai and Oba's correction for a charge's images. A level (q/q′) is the Fermi level at which those charges' lowest forms tie. Unless they say otherwise, levels are counted from the same method's conduction edge in the perfect cell, with its atoms at rest, so a positive one is in the band. The valence edge is that cell's highest filled level, and a level under it means that the holes would rather be in the band. Two charges' forms may lie at different places, and what is calculated from both then includes the energy of that move. A site that has no such form, as one that traps nothing, has no value. Two sites that lead to one form count once. The methods share their sites, so they can agree on a difference that is only the sites' scatter. At 30 sites of ten such defects in three compositions, r²SCAN's search was repeated with up to twice the starts and other random shakes. Of their 55 forms, 51 kept their energy within 0.05 eV. The other four differed by 0.3 to 0.5 eV (20 to 35% of r²SCAN's mean gap), two each way, so a search can miss a lower form. In cells four times as large, relaxed again in r²SCAN at the lower cutoff and with no new search, 55 formation energies moved by 0.13 eV, and 39 levels by 0.12 (root mean squares; both about 9% of that gap). Those of charged added O, of two holes and of two trapped electrons moved by up to 0.5. At the same structures, 16 r²SCAN levels differed in VASP by 0.04 eV, and 47 formation energies by 0.08 (root mean squares; 3 and 6% of that gap). From each method's conduction edge, 27 two-electron levels of added O, and of N, F or Cl in an O's place, lay on average 0.60 eV higher in r²SCAN than in the RPA with G₀W₀'s edge, and 0.42 higher in HSE06 (20 and 14% of G₀W₀'s gap). DD-PBE0's and HISS's differed from the RPA's by 2 and 4% of it (root mean squares). No energy or level of this defect in an amorphous film was compared with a measurement, so those and their trends with composition are unchecked. We found no sound measured energy of a peroxide of In, Ga or Zn. In crystals, the enthalpies of making Li₂O₂, SrO₂ and BaO₂ from their metals' oxides and O₂ were compared with measured ones, at 298 K and with r²SCAN's harmonic modes. HSE06's were too high by 0.29 eV for each added O (a root mean square; 49% of their size), which misses our bar of 0.2 eV, DD-PBE0's by 49%, HISS's by 41% and r²SCAN's by 27%. HSE06's changes between metals were off by 17% of the measured changes, within our bar of 50%. HSE06's gap of amorphous InGaZnO₄ is 21% under measured ones, and DD-PBE0's and HISS's are 8 to 9% over."], "members": [{"member": "In:Ga:Zn = 3:1:0, cooled at 10 K/ps", "note": "Over 16 of 16 sites, with a standard error of about 0.06. Hops were searched at 15 sites, which lets a form settle lower.", "HSE06, relaxed": 0.76}, {"member": "In:Ga:Zn = 3:1:1, cooled at 10 K/ps", "note": "Over 16 of 16 sites, with a standard error of about 0.06. Hops were searched at 16 sites, which lets a form settle lower.", "HSE06, relaxed": 0.56}, {"member": "In:Ga:Zn = 3:1:2, cooled at 10 K/ps", "note": "Over 14 of 14 sites, with a standard error of about 0.06. Hops were searched at 14 sites, which lets a form settle lower.", "HSE06, relaxed": 0.57}]}, {"quantity": "the mean over sites of the formation energy at charge −2, in eV", "methods_and_checks": ["Plane-wave PAW DFT in our DFT code, in periodic amorphous cells of about 72 metal atoms that a learned potential quenched and r²SCAN relaxed. r²SCAN found the structures, and the hybrids are single points there. DD-PBE0 has 1/ε∞ of exact exchange, and HISS is a double range-separated hybrid. Each site is an O that was chosen at random, apart from its cell's others. \"HSE06, relaxed\" is no single point, but has each structure converged again in HSE06. At each charge DFT relaxed starting structures about the site. Where a first round of those gave a form of the wanted sort, with an even number of electrons, a learned potential proposed more. The lowest form of that sort was taken, which needn't be the lowest in the cell. Where hops were searched, it then settled, step by step, into any lower minimum that it reaches with its charge kept, either over less than 0.2 eV or, if that minimum is no hop away, by a way no higher than its lowest hop. The film wasn't annealed about it. At −2 the added O is an oxide ion like the rest, and is taken to be the one that is left over when all O are matched to the perfect film's sites by the least movement. At 0 two O are bonded, as a peroxide. The first starts lay within about 3.5 Å of the chosen O, and were followed wherever they relaxed to. The charge −1, which has one hole within 4.2 Å of the added O, was searched from their forms. A single hole counts as trapped if two atoms have at least 0.45 of its spin in r²SCAN, by Hirshfeld's moments. r²SCAN tends to spread a hole, and to distort the film too little about it. It may find none where a hybrid would, and the hybrids' single points may bind one too weakly. That, or a missed form, would make the correlation energy U too low. So a hole was also relaxed in HSE06 directly, with the metals pushed back from one O near the defect, and the spin set there. It began from r²SCAN's lowest minimum, or from the form with no hole, and r²SCAN's starts may include its result. In \"HSE06, relaxed\", levels and comparisons between sites take the lower of the two forms, unless that hole went over 4.2 Å away. Where it's over 0.1 eV the lower, those comparisons leave out the other methods' values that involve this charge, as a film's means always do. They leave out those values in every method where HSE06's hole didn't stay at the defect, and r²SCAN's lies over 0.2 eV above one that spread or went elsewhere. A formation energy has the Fermi level at the same method's conduction edge, counts O from ½O₂ at rest, and has Kumagai and Oba's correction for a charge's images. A level (q/q′) is the Fermi level at which those charges' lowest forms tie. Unless they say otherwise, levels are counted from the same method's conduction edge in the perfect cell, with its atoms at rest, so a positive one is in the band. The valence edge is that cell's highest filled level, and a level under it means that the holes would rather be in the band. Two charges' forms may lie at different places, and what is calculated from both then includes the energy of that move. A site that has no such form, as one that traps nothing, has no value. Two sites that lead to one form count once. The methods share their sites, so they can agree on a difference that is only the sites' scatter. At 30 sites of ten such defects in three compositions, r²SCAN's search was repeated with up to twice the starts and other random shakes. Of their 55 forms, 51 kept their energy within 0.05 eV. The other four differed by 0.3 to 0.5 eV (20 to 35% of r²SCAN's mean gap), two each way, so a search can miss a lower form. In cells four times as large, relaxed again in r²SCAN at the lower cutoff and with no new search, 55 formation energies moved by 0.13 eV, and 39 levels by 0.12 (root mean squares; both about 9% of that gap). Those of charged added O, of two holes and of two trapped electrons moved by up to 0.5. At the same structures, 16 r²SCAN levels differed in VASP by 0.04 eV, and 47 formation energies by 0.08 (root mean squares; 3 and 6% of that gap). From each method's conduction edge, 27 two-electron levels of added O, and of N, F or Cl in an O's place, lay on average 0.60 eV higher in r²SCAN than in the RPA with G₀W₀'s edge, and 0.42 higher in HSE06 (20 and 14% of G₀W₀'s gap). DD-PBE0's and HISS's differed from the RPA's by 2 and 4% of it (root mean squares). No energy or level of this defect in an amorphous film was compared with a measurement, so those and their trends with composition are unchecked. We found no sound measured energy of a peroxide of In, Ga or Zn. In crystals, the enthalpies of making Li₂O₂, SrO₂ and BaO₂ from their metals' oxides and O₂ were compared with measured ones, at 298 K and with r²SCAN's harmonic modes. HSE06's were too high by 0.29 eV for each added O (a root mean square; 49% of their size), which misses our bar of 0.2 eV, DD-PBE0's by 49%, HISS's by 41% and r²SCAN's by 27%. HSE06's changes between metals were off by 17% of the measured changes, within our bar of 50%. HSE06's gap of amorphous InGaZnO₄ is 21% under measured ones, and DD-PBE0's and HISS's are 8 to 9% over."], "members": [{"member": "In:Ga:Zn = 3:1:0, cooled at 10 K/ps", "note": "Over 15 of 16 sites, with a standard error of about 0.08. Hops were searched at 15 sites, which lets a form settle lower.", "r²SCAN": -0.23, "HSE06": -0.31, "DD-PBE0": -0.97, "HSE06, relaxed": -0.4}, {"member": "In:Ga:Zn = 3:1:1, cooled at 10 K/ps", "note": "Over 16 of 16 sites, with a standard error of about 0.10. Hops were searched at 16 sites, which lets a form settle lower.", "r²SCAN": -0.39, "HSE06": -0.46, "DD-PBE0": -1.16, "HSE06, relaxed": -0.55}, {"member": "In:Ga:Zn = 3:1:2, cooled at 10 K/ps", "note": "Over 13 of 14 sites, with a standard error of about 0.08. Hops were searched at 14 sites, which lets a form settle lower.", "r²SCAN": -0.48, "HSE06": -0.55, "DD-PBE0": -1.25, "HSE06, relaxed": -0.63}], "agreement": {"margin": 0.14, "all methods": {"on_each_member's_sign": {"agree": 3, "disagree": 0}, "on_each_pair's_order": {"agree": 0, "disagree": 0, "too_close_to_tell": 3}}, "HSE06 against r²SCAN": {"on_each_member's_sign": {"agree": 3, "disagree": 0}, "on_each_pair's_order": {"agree": 2, "disagree": 0, "too_close_to_tell": 1}, "mean_difference": -0.0733, "mean_absolute_difference_as_percent_of_the_mean_size": 20.0, "mean_absolute_difference_in_changes_between_members_as_percent_of_their_mean_size": 4.0}, "DD-PBE0 against r²SCAN": {"on_each_member's_sign": {"agree": 3, "disagree": 0}, "on_each_pair's_order": {"agree": 2, "disagree": 0, "too_close_to_tell": 1}, "mean_difference": -0.76, "mean_absolute_difference_as_percent_of_the_mean_size": 207.3, "mean_absolute_difference_in_changes_between_members_as_percent_of_their_mean_size": 12.0}, "HSE06, relaxed against r²SCAN": {"on_each_member's_sign": {"agree": 3, "disagree": 0}, "on_each_pair's_order": {"agree": 2, "disagree": 0, "too_close_to_tell": 1}, "mean_difference": -0.16, "mean_absolute_difference_as_percent_of_the_mean_size": 43.6, "mean_absolute_difference_in_changes_between_members_as_percent_of_their_mean_size": 8.0}}}]}